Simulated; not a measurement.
{"property": "capture of carriers at a defect's level", "host": "bulk hexagonal BN", "formula": "BN", "space_group": "P6_3/mmc", "defect": "B on a site of N", "symbol": "B_N", "level": "(+1/0)", "series": ["Capture at the levels of B_N in bulk hexagonal BN", "Capture at the (+1/0) level of B_N in bulk hexagonal BN, alone and with a neighbouring defect", "Capture at the (+1/0) level of defects on a site of N in bulk hexagonal BN", "Capture at the (+1/0) level of B on an anion's site, in several hosts"], "method": "Every value is calculated by DFT, and not measured, in our plane-wave PAW DFT code. Each is under its method's name: the screened hybrid HSE06; DD-r²SCAN, which is r²SCAN with a share of 1/ε∞ = 0.262 of unscreened exact exchange; the middle-range hybrid HISS; or plain r²SCAN, whose gap is too narrow. The cell has 168 sites, on the measured lattice (Wyckoff, Crystal Structures, volume 1, 1963), with one mean-value k-point and smooth cutoffs centred on 480 eV (HSE06 and HISS) and 510 eV (DD-r²SCAN and r²SCAN). Each charge's start came from a search of many sites, shapes and spins in r²SCAN and HSE06, on an earlier build. HSE06 relaxed those starts. To find two states that a downhill path joins, one charge's structure is then given the other charge and relaxed. Each method relaxed both states at those spins, and followed each along the line through the minima, with closed shells kept unpolarised. Lower electronic states were searched for at both minima's structures, and not at the other points. The points take a looser SCF tolerance than the default, which moved a test's energy by under 0.2 meV. Where the carrier leaves its orbital on the defect, the difference of the two curves is extended as a straight line. Levels have Kumagai and Oba's correction (Phys. Rev. B 89, 195205), and count from that method's own band edges. The ions beyond the cell are added, as a second vibration that a point charge displaces, to the relaxation energies, Huang–Rhys factors, light, barriers and cross-sections. Cross-sections follow Alkauskas, Yan and Van de Walle (Phys. Rev. B 90, 075202), on each method's anharmonic curves. All take HSE06's electron–phonon coupling with the bands within 26 meV of the edge, uncorrected for the cell's charge, and a point charge's Sommerfeld factor at HSE06's harmonic mean mass. That analysis is by our own code. There is no spin–orbit coupling, dispersion term, vibrational entropy or narrowing of the gap by vibrations.", "lab_check": {"result": "This kind missed most of the marks that were set before it was compared with measurements. Only its levels passed. The figures are HSE06's, mostly for Si, Ge and GaN, and no gate oxide or silicon nitride was checked.", "levels": "Passed in HSE06 and DD-r²SCAN, and missed in the other two. 55 of 57 were found, and missed by 0.13 eV on average (10% of the gap), and by up to 0.67. DD-r²SCAN's missed by 0.13, HISS's by 0.18 and r²SCAN's by 0.28. Differences within a host missed by 0.14 eV, which is 90% of their mean size, though those over 0.2 eV had the right sign in 93% of pairs. The only three in oxides (Ga₂O₃ and ZnO) were all about 0.4 eV too shallow (34 to 71% of their depth). HSE06's gaps of GaN and AlN are 8% too narrow, and the other hybrids' 5 to 16% too wide. Oxides' gaps may be further off.", "relaxation_energies": "Missed. 20 were too large by 0.17 eV on average (53% of the measured mean), as an offset and not a factor, and the other hybrids' were larger still. In GaN about 0.07 eV of that comes from how the measured ones are defined. Changes within a host were good to 28%, and those over 0.1 eV had the right sign in 96% of pairs. Ten phonon energies were 37% too low, largely as they leave out the ions beyond the cell.", "light": "Missed. All 16 energies were too low, by 0.45 eV on average (17%; DD-r²SCAN's missed by 12% and HISS's by 11%) and by up to 1.3 in ZnO, though changes over 0.2 eV within a host all had the right sign. Ten widths in GaN were within 11% on average, but their order was unreliable.", "cross_sections": "Missed badly. 30 of 44 got a value. The 16 that release under three times their relaxation energy were off by a median factor of 10, and by up to 10⁵. The other 14 were off by a median factor of about 6,000, and by up to 10¹⁰ or more, nearly all too low, as were all 7 at attractive centres.", "barriers": "Missed. The cross-sections' own had a value for only 11, which missed by 0.02 eV on average, or as much as their size. Of the 16 classical barriers on the curves, 8 were under 0.1 eV, and the rest were 0.12 to 2.3 eV. So a high barrier or a small cross-section here doesn't show that the real capture is slow."}, "known_error": "A random sample, of 69 levels of 25 defects, was repeated in HSE06 in a cell about twice as large, at one k-point. In gaps over 2 eV the levels moved by 0.3% of the gap on average, the relaxation energies by 1.5% of their mean and the barriers by 5% of theirs. In narrower gaps those were 1.3%, 7% and 27%, the last mostly in a few cases. Cross-sections typically moved under twofold, but at worst by over 10⁵ (in Ge). By the later, fuller set of those repeats, about one in nine distances between the minima, and one in seven Huang–Rhys factors, moved by 10% or more. Searching 26 crossings in all coordinates changed their barriers by about 20% of their mean, and lowered 5 by over 0.1 eV. In a small cell, VASP's HSE06 repeated 172 sums of the two relaxation energies to 0.3% of their mean in the wider gaps, and to 0.5% in the narrower. In one more it ended in another electronic state, and was 55% higher. A barrier that rests on an extended curve is rough. Searching 61 defects again, with three times the random moves, found a lower state at 7 of their 183 stable charges (4%).", "definitions": "Q is the mass-weighted distance along the straight line from the higher charge's minimum (x = 0) to the lower's (x = 1). A charge's relaxation energy is its energy at the other's structure above its own minimum. Its phonon energy is from the cell's curvature along Q about that minimum, and its Huang–Rhys factor counts the phonons in its relaxation. A barrier on the curves is the least classical energy at which the two states meet, with the carrier at its band's edge. Tunnelling or a crossing off the line can make a real activation energy far lower, and a repulsive centre's field adds to it. Marcus's is (released − λ)²/4λ, for the mean relaxation energy λ, where the two are within twofold. A capture is inverted if it releases more than the final charge's relaxation energy. Light's energies are vertical ones, between the level and that band's edge. They're given where they lie in the gap and both charges keep the carrier on the defect, and don't show that it glows. A width is at half height, for a Gaussian. It takes one vibration along the line for all those in the cell, and so is narrower than they would give wherever soft and stiff ones both take part. A cross-section is for direct capture by many phonons alone, into one final structure, and is the coefficient over √(3kT/m), with the density-of-states mass. It leaves out capture through excited or hydrogen-like states, other vibrations, Auger capture and light, so a real one can be far larger. The carrier is taken to be in its band, though many oxides trap holes by themselves. A host's atom between the sites, with an empty site beside it, has sometimes just swung aside by about 1 Å, with its bonds whole. A small v is a vacancy.", "notes_with_values_in_HSE06_unless_they_name_another_method": ["Some of these results are doubtful; see the notes after them."], "band_gap_eV": {"HSE06": 5.54, "DD-r²SCAN": 6.74, "HISS": 6.26, "r²SCAN": 4.79}, "level_above_valence_band_eV": {"HSE06": 0.58, "DD-r²SCAN": 1.05, "HISS": 0.7, "r²SCAN": 0.26}, "distance_between_the_minima_u½Å": {"HSE06": 9.62, "DD-r²SCAN": 9.45, "HISS": 9.56, "r²SCAN": 9.22}, "longest_move_of_an_atom_Å": {"HSE06": 0.9, "DD-r²SCAN": 0.95, "HISS": 1.05, "r²SCAN": 0.76}, "part_of_each_relaxation_energy_from_ions_beyond_the_cell_eV": 0.12, "states": [{"charge": 1, "net_spin_μB": 1, "structure_in_HSE06": "One B lies between the sites, with 4 B at 1.69 to 2.16 Å and 1 N at 1.78 Å. A 3-fold site of N is empty, 1.26 Å from the B.", "relaxation_is_a_rough_one_from_an_extended_curve_in": "r²SCAN", "relaxation_energy_eV": {"HSE06": 0.76, "DD-r²SCAN": 0.71, "HISS": 0.69, "r²SCAN": 0.63}, "phonon_energy_meV": {"HSE06": 30, "DD-r²SCAN": 30, "HISS": 33, "r²SCAN": 26}, "Huang_Rhys_factor": {"HSE06": 22.0, "DD-r²SCAN": 20.0, "HISS": 18.0, "r²SCAN": 21.0}}, {"charge": 0, "net_spin_μB": 0, "structure_in_HSE06": "One B lies 0.32 Å from a 3-fold site of N, with 3 B at 1.60 Å.", "relaxation_energy_eV": {"HSE06": 1.38, "DD-r²SCAN": 1.64, "HISS": 1.77, "r²SCAN": 1.27}, "phonon_energy_meV": {"HSE06": 15, "DD-r²SCAN": 16, "HISS": 17, "r²SCAN": 15}, "Huang_Rhys_factor": {"HSE06": 83.0, "DD-r²SCAN": 93.0, "HISS": 98.0, "r²SCAN": 77.0}}], "electron_capture": {"reaction": "B_N(+1) + e⁻ → B_N(0)", "centre": "attractive", "energy_released_eV": {"HSE06": 4.96, "DD-r²SCAN": 5.69, "HISS": 5.56, "r²SCAN": 4.52}, "barrier_on_the_curves_eV": {"HSE06": "over 2.5", "DD-r²SCAN": "over 2.5", "HISS": "over 2.5", "r²SCAN": "over 2.5"}, "Marcus's_barrier_eV": {"HSE06": "over 2.5"}, "emitted_light_eV": {"HSE06": 3.58, "DD-r²SCAN": 4.05, "HISS": 3.79, "r²SCAN": 3.25}, "its_width_at_0_K_eV": {"HSE06": 0.38, "DD-r²SCAN": 0.39, "HISS": 0.39, "r²SCAN": 0.38}, "absorbed_light_that_frees_the_carrier_eV": {"DD-r²SCAN": 6.39, "HISS": 6.24}, "doubts_on_the_cross_section": "In HSE06 the capture releases over three times its relaxation energy, where one vibration gives far too little, and other routes usually take over. An attractive centre often captures much faster through its hydrogen-like states.", "direct_multiphonon_cross_section_at_300_K_cm²": {"HSE06": "under 1e-24", "DD-r²SCAN": "under 1e-24", "HISS": "under 1e-24", "r²SCAN": "under 1e-24"}, "in_HSE06": {"coupling_eV_per_u½Å": 0.027, "coupling_taken_at": "B_N(0)", "Sommerfeld_factor_at_300_K": 25.0}}, "hole_capture": {"reaction": "B_N(0) + h⁺ → B_N(+1)", "centre": "neutral", "energy_released_eV": {"HSE06": 0.58, "DD-r²SCAN": 1.05, "HISS": 0.7, "r²SCAN": 0.26}, "barrier_rests_on_an_extended_curve_in": "DD-r²SCAN", "barrier_on_the_curves_eV": {"HSE06": 0.03, "HISS": 0.0}, "Marcus's_barrier_eV": {"HSE06": 0.06}, "emitted_light_eV": {"DD-r²SCAN": 0.35}, "absorbed_light_that_frees_the_carrier_eV": {"HSE06": 1.96, "DD-r²SCAN": 2.69, "HISS": 2.47, "r²SCAN": 1.54}, "doubts_on_the_cross_section": "With the coupling at B_N(0) instead, HSE06 gives 3.4e-18 cm².", "direct_multiphonon_cross_section_at_300_K_cm²": {"HSE06": 8.1e-15, "DD-r²SCAN": 1.3e-15, "HISS": 7.5e-15, "r²SCAN": 7.8e-17}, "its_range_among_the_hybrids_in_decades": 0.8, "in_HSE06": {"coupling_eV_per_u½Å": 0.0048, "coupling_taken_at": "B_N(+1)", "Sommerfeld_factor_at_300_K": 1.0, "coefficient_at_300_K_cm³_per_s": 6.1e-08, "cross_section_cm²": {"150 K": 1.3e-14, "450 K": 5.9e-15}, "its_activation_energy_near_300_K_eV": -0.02}}, "agreement_between_methods": {"the_level_lies": {"in the gap's lower half": "HSE06, DD-r²SCAN, HISS and r²SCAN"}, "the_lower_barrier_on_the_curves_is": {"the hole's": "HSE06, DD-r²SCAN, HISS and r²SCAN"}, "the_electron's_capture_is": {"inverted": "HSE06, DD-r²SCAN, HISS and r²SCAN"}, "the_hole's_capture_is": {"not inverted": "HSE06 and r²SCAN", "inverted": "DD-r²SCAN and HISS"}, "range_of_λ_among_the_hybrids_as_percent_of_its_mean": 14}, "atoms_in_HSE06": {"orbital_that_takes_the_carrier": "By Löwdin's projections at x = 0.5 and one k-point, which can make like atoms differ, it has 39% on B1 (mostly p), 20% on B2 (mostly p), 10% on B4 (mostly p) and 5% on N2 (mostly p), and 1% on the half of the atoms that is furthest from the defect.", "bonds_and_near_distances_that_change_most_Å_from_+1_to_0": ["N1–B1 1.776 → 3.340", "B2–B1 1.833 → 1.602", "B4–B1 1.712 → 1.602", "N1–B5 1.537 → 1.447", "N1–B6 1.536 → 1.447", "B3–B1 1.687 → 1.602"], "columns": "atom | place at x = 0, in Å from the defect's middle | move to x = 1, in Å | moments at x = 0 and 1, in μB | Bader charges likewise", "nearest_atoms": ["B1 | -0.22 0.14 0.57 | 0.29 -0.22 -0.82 | 0.32 0.00 | 0.10 0.30", "B2 | -0.16 -1.54 -0.15 | 0.23 -0.13 -0.25 | 0.17 0.00 | 1.74 1.39", "B3 | 1.25 0.79 0.04 | 0.20 -0.07 -0.45 | 0.03 0.00 | 1.62 1.39", "B4 | -1.48 0.71 -0.43 | 0.17 0.00 0.02 | 0.13 0.00 | 1.69 1.39", "N1 | -0.95 0.52 2.15 | -0.24 0.10 0.62 | 0.02 0.00 | -2.23 -2.28", "N2 | -1.34 2.14 -0.58 | 0.11 0.00 0.06 | 0.06 0.00 | -2.25 -2.28", "B5 | -1.00 2.03 2.44 | -0.19 0.04 0.32 | 0.01 0.00 | 2.27 2.29", "B6 | -2.28 -0.19 2.42 | -0.16 0.09 0.34 | 0.00 0.00 | 2.28 2.29"]}, "curves_in_HSE06": {"columns": "x | Q in u½Å | the cell's energy in eV above its own minimum, of B_N(+1) | of B_N(0). Brackets mark a point that the curve leaves out, as one charge's electrons are changing their state there or before it, and a dash one that wasn't obtained.", "points": ["-0.34 | -3.24 | 2.666 | 4.787", "-0.29 | -2.81 | 1.686 | 3.675", "-0.19 | -1.86 | 0.514 | 2.239", "0.00 | 0.00 | 0.000 | 1.261", "0.12 | 1.20 | 0.073 | 1.046", "0.25 | 2.41 | 0.197 | 0.880", "0.38 | 3.61 | 0.302 | 0.700", "0.50 | 4.81 | 0.377 | 0.503", "0.62 | 6.01 | 0.429 | 0.310", "0.75 | 7.22 | 0.477 | 0.149", "0.88 | 8.42 | 0.543 | 0.040", "1.00 | 9.62 | 0.644 | 0.000", "1.24 | 11.93 | (0.734) | 0.163", "1.45 | 13.99 | – | 0.617", "1.67 | 16.10 | – | 1.407", "1.90 | 18.32 | – | 2.596"]}, "host_crystal": {"primitive_cell_Å": ["2.5040 0.0000 0.0000", "-1.2520 2.1685 0.0000", "0.0000 0.0000 6.6610"], "supercell_matrix": [[-2, 3, -1], [-2, 3, 1], [5, 3, -1]], "nearest_image_Å": 12.8, "means_over_directions_in_r²SCAN": {"optical_permittivity": 3.82, "static_permittivity": 5.16, "mean_longitudinal_optical_phonon_meV": 189}, "masses_of_one_band_and_valley_in_HSE06": {"electron": {"density_of_states": 1.2, "harmonic_mean": 0.63}, "hole": {"density_of_states": 2.4, "harmonic_mean": 1.3}}}, "notes_on_the_results": {"notes_with_values_in_HSE06_unless_they_name_another_method": ["In HSE06, DD-r²SCAN, HISS and r²SCAN an atom moves by over 0.6 Å, so one straight vibration describes the change only roughly."]}, "run_times": ["HSE06 relaxation and search for lower electronic states in our DFT code, 3 runs (168 atoms): 14 to 19 s each on one H100.", "HSE06 in our DFT code: both charges' relaxations, the points of both curves, and the searches for lower electronic states (168 atoms): 135 s on one H100.", "HSE06 relaxation of the perfect supercell, and band edges in the primitive cell, in our DFT code (168 atoms): 11 s on one H200.", "HSE06 electron–phonon couplings with the band edges in our DFT code (168 atoms): 150 s on one H100.", "DD-r²SCAN in our DFT code: both charges' relaxations, the points of both curves, and the searches for lower electronic states (168 atoms): 188 s on one H100.", "DD-r²SCAN relaxation of the perfect supercell, and band edges in the primitive cell, in our DFT code (168 atoms): 18 s on one H200.", "HISS in our DFT code: both charges' relaxations, the points of both curves, and the searches for lower electronic states (168 atoms): 202 s on one H100.", "HISS relaxation of the perfect supercell, and band edges in the primitive cell, in our DFT code (168 atoms): 29 s on one H100.", "r²SCAN in our DFT code: both charges' relaxations, the points of both curves, and the searches for lower electronic states (168 atoms): 550 s on 32 vCPUs (AMD EPYC 9755).", "r²SCAN relaxation of the perfect supercell, and band edges in the primitive cell, in our DFT code (168 atoms): 11 s on 32 vCPUs (AMD EPYC)."]}